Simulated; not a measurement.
{"material": "amorphous SiO₂/largely crystalline HfO₂ with an oxide layer of 50% Mg and 50% Nb", "family": "dipole layers between amorphous silica and largely crystalline hafnia", "design": {"dopant": "Nb", "codopant": "Mg", "share": 50}, "added_cations_1e14_per_cm2": {"Mg": 3.63, "Nb": 3.63}, "method": "Learned potentials made this structure. NEP89 quenched the two films, and PET-MAD relaxed them, and then, with every mass set to 25 u, melted the middle of the stack at 5000 K, held it at 3200 K for 4.5 ps, cooled it to 1400 K in 9 ps and then to 100 K, and relaxed it. r²SCAN at 500 eV (PAW, Γ point, dipole correction) then relaxed it for up to 12 steps, towards 0.12 eV/Å. Atoms tagged 0 stayed where the potentials put them, and those tagged 2 moved as one body. The undoped stacks' and crystalline oxides' values were calculated beforehand in the DFT code, with the same PAW files. A threshold shift is the vacuum step of a blank, which is the same stack with a layer of HfO₂, less this stack's.", "check_against_measurements": "This method missed its check: for six elements, differences between mean shifts were 0.32 V off, where 0.25 was allowed and predicting no change gives 0.44. That supports a large change's direction, and not its size. The other quantities are unchecked. No measured shift was compared for Nb.", "limits": "There is no silicon channel, gate metal or fixed charge, and the layer was put at the interface by hand. The potentials have no explicit long-range electrostatics. PET-MAD's energies favour large dipoles more than r²SCAN's do, so it probably exaggerates differences between layers. The slab's free faces can set its gap. The melt's height is fixed by an assumed volume for each oxide, which the added thickness mostly repeats.", "note": "This is one small glass. Its step scatters from glass to glass by 0.6 to 1.2 V, depending on the layer, so only the mean of many is a prediction. A state's shares are as the DFT code divides it among the atoms, and another division would give other shares.", "zero_of_the_shifts": "The blank only adds HfO₂ to HfO₂, which should shift nothing, yet its vacuum step lies 0.26 ± 0.05 V from that of the stack with no layer, for an unknown cause. So the zero of these shifts is unsure by about that much, and those from the blank were mostly more negative than the measured ones. This layer's mean shift is negative from the blank and positive from the stack with no layer, so the calculation doesn't show which way it moves a threshold.", "threshold_shift_of_all_cells_V": {"mean": -0.062, "standard_error": 0.082, "cells": 128, "mean_from_the_stack_with_no_layer": 0.203}, "r2SCAN": {"vacuum_step_hafnia_less_silica_eV": -0.662, "slab_gap_eV": 3.39, "highest_filled_state_shares": {"O": 0.95, "Si": 0.0, "Hf": 0.04, "Nb": 0.0, "Mg": 0.01}, "lowest_empty_state_shares": {"O": 0.31, "Si": 0.01, "Hf": 0.02, "Nb": 0.65, "Mg": 0.0}, "threshold_shift_V": -0.313, "largest_force_left_eV_per_angstrom": 0.078, "dopants": {"Mg": {"effective_coordination_number": 4.58, "oxygen_bond_angstrom": 2.059, "share_of_its_oxygens_on_Si": 0.22, "share_of_its_oxygens_on_Hf": 0.61}, "Nb": {"effective_coordination_number": 4.63, "oxygen_bond_angstrom": 1.919, "share_of_its_oxygens_on_Si": 0.18, "share_of_its_oxygens_on_Hf": 0.53}}, "Si_O_Si_bridges": 44, "oxygens_on_one_Si": 8, "O_O_bonds": 0}, "structure_from_the_learned_potentials": {"cell_angstrom": [10.5, 10.5, 29.0], "elements": "O O O O O O Si O Si Si Si O O O O O Si Si Si O O O O O O Si Si Si O O O Si O O O O Si O O O O Si O O O O Si Si O O Si Si O O Si O O O O O Si Si Si Si O O O Si O O O Si O O Hf O O Hf O Hf O O O Hf O Hf O O O O Hf O Hf Hf Hf Hf O O O O O O Hf O O O Hf O Hf O O O O Hf O O Hf Hf O O O Hf O O Hf O Hf O O O Hf Hf O O O Hf Hf O O O O Hf O O Nb Mg Nb O O O O O O O Mg O Nb Mg O O Mg O Nb O O O", "tags": "1011100110110100010100100110001000010111100100001000111100111110010101012111221222212211122121112112112221111211222212122112211221112212211122211111111111111111111111", "positions_angstrom": [[7.95, 2.638, 9.879], [5.072, 6.774, 6.536], [4.996, 6.711, 10.134], [0.519, 4.776, 12.232], [8.968, 0.52, 14.455], [7.881, 7.636, 6.199], [1.552, 8.604, 6.542], [3.602, 0.487, 10.349], [4.96, 5.169, 9.572], [4.148, 9.952, 6.374], [9.416, 10.231, 10.932], [1.102, 6.341, 10.09], [2.979, 3.093, 6.444], [2.749, 2.388, 12.192], [3.766, 5.393, 8.266], [9.77, 1.144, 8.631], [4.413, 2.364, 6.675], [4.647, 10.325, 11.376], [8.202, 1.289, 9.035], [4.421, 3.926, 10.571], [1.189, 4.68, 8.025], [5.832, 3.13, 6.367], [1.018, 0.859, 13.905], [2.469, 7.542, 7.406], [9.342, 5.638, 5.478], [8.401, 7.642, 12.012], [3.035, 2.697, 13.824], [9.357, 4.074, 5.925], [6.7, 7.83, 8.391], [0.802, 9.751, 7.405], [4.831, 7.259, 13.761], [0.252, 5.694, 8.886], [4.373, 0.968, 5.827], [9.897, 6.681, 7.886], [2.63, 5.498, 5.943], [6.61, 4.807, 9.547], [3.447, 0.871, 8.828], [9.417, 4.982, 14.396], [0.244, 9.874, 10.015], [8.358, 4.363, 11.792], [8.899, 9.175, 12.021], [7.42, 2.819, 6.647], [1.883, 1.278, 8.645], [5.035, 6.603, 18.868], [0.444, 3.66, 5.837], [4.423, 2.023, 8.263], [1.805, 4.212, 6.569], [0.62, 0.262, 8.644], [5.614, 9.285, 10.556], [3.784, 10.035, 7.967], [9.432, 7.019, 6.346], [6.34, 7.835, 6.813], [5.228, 1.351, 11.94], [9.484, 4.878, 9.585], [6.168, 7.854, 9.948], [1.893, 7.177, 12.439], [8.34, 2.939, 5.239], [7.462, 1.465, 7.58], [3.871, 9.511, 12.508], [1.979, 3.56, 14.632], [4.276, 2.832, 11.783], [8.097, 4.238, 10.146], [0.765, 6.299, 11.69], [3.541, 6.37, 6.991], [8.438, 3.956, 7.323], [8.062, 0.003, 9.997], [2.795, 9.296, 5.669], [9.577, 4.322, 12.892], [5.598, 9.187, 6.249], [9.76, 1.013, 11.841], [0.24, 7.899, 5.802], [10.054, 1.173, 13.43], [7.792, 3.208, 21.743], [9.79, 6.869, 11.935], [2.881, 6.688, 19.531], [8.83, 3.146, 16.486], [7.792, 10.21, 21.744], [3.954, 1.455, 22.24], [2.661, 9.13, 14.982], [1.288, 6.704, 23.335], [7.836, 1.457, 23.7], [10.32, 6.706, 21.941], [10.32, 3.206, 21.943], [5.426, 1.406, 17.543], [2.583, 4.954, 23.711], [1.289, 3.204, 23.336], [6.32, 9.512, 14.552], [8.952, 10.13, 17.751], [3.786, 1.437, 20.205], [7.836, 4.956, 23.698], [6.543, 3.203, 23.33], [9.062, 8.674, 20.092], [9.206, 4.955, 22.228], [2.754, 3.046, 19.676], [4.877, 4.743, 18.029], [7.606, 10.161, 19.445], [0.142, 1.454, 23.756], [1.356, 1.679, 19.486], [9.893, 2.826, 13.573], [5.396, 1.453, 23.761], [7.064, 3.11, 13.96], [6.619, 1.542, 19.096], [1.289, 10.203, 23.336], [0.142, 4.955, 23.757], [2.542, 6.708, 21.754], [4.013, 2.875, 18.173], [0.2, 3.477, 15.556], [8.808, 4.987, 20.18], [7.792, 10.191, 15.8], [10.318, 10.204, 21.945], [3.655, 4.845, 20.139], [0.919, 9.829, 18.656], [5.067, 10.204, 21.948], [6.543, 6.703, 23.329], [2.583, 1.458, 23.712], [5.396, 8.453, 23.761], [10.116, 8.09, 18.472], [9.206, 1.455, 22.228], [9.081, 1.429, 19.864], [2.541, 3.209, 21.753], [7.793, 6.708, 21.743], [7.436, 6.354, 19.624], [3.618, 8.579, 20.065], [2.584, 8.456, 23.71], [3.955, 8.454, 22.238], [6.511, 1.344, 15.863], [5.0, 8.519, 18.089], [5.396, 4.954, 23.761], [7.835, 8.456, 23.698], [2.954, 7.798, 17.707], [2.645, 10.332, 19.589], [10.363, 1.036, 18.299], [0.142, 8.453, 23.758], [5.067, 3.204, 21.948], [8.163, 8.222, 15.699], [6.543, 10.203, 23.33], [9.206, 8.454, 22.228], [8.582, 6.824, 18.072], [3.911, 10.454, 17.996], [2.831, 5.27, 17.855], [5.067, 6.703, 21.946], [3.954, 4.954, 22.24], [2.541, 10.21, 21.754], [5.742, 3.615, 16.612], [3.158, 8.053, 13.634], [9.13, 6.461, 16.012], [6.463, 7.634, 14.815], [6.411, 9.988, 17.585], [7.212, 5.733, 15.604], [7.547, 7.181, 13.264], [5.436, 7.583, 16.429], [6.504, 8.477, 19.588], [0.48, 5.111, 16.592], [0.74, 1.769, 16.656], [7.78, 3.164, 19.781], [2.57, 6.501, 14.986], [1.843, 6.562, 16.612], [5.644, 1.664, 14.077], [3.684, 1.517, 14.755], [6.517, 4.577, 19.143], [2.107, 0.461, 15.376], [7.514, 7.397, 10.693], [7.336, 3.852, 15.544], [4.516, 3.435, 13.31], [0.285, 7.687, 16.546], [0.95, 6.872, 19.214]]}, "structure_after_r2SCAN": {"cell_angstrom": [10.5, 10.5, 29.0], "elements": "O O O O O O Si O Si Si Si O O O O O Si Si Si O O O O O O Si Si Si O O O Si O O O O Si O O O O Si O O O O Si Si O O Si Si O O Si O O O O O Si Si Si Si O O O Si O O O Si O O Hf O O Hf O Hf O O O Hf O Hf O O O O Hf O Hf Hf Hf Hf O O O O O O Hf O O O Hf O Hf O O O O Hf O O Hf Hf O O O Hf O O Hf O Hf O O O Hf Hf O O O Hf Hf O O O O Hf O O Nb Mg Nb O O O O O O O Mg O Nb Mg O O Mg O Nb O O O", "tags": "1011100110110100010100100110001000010111100100001000111100111110010101012111221222212211122121112112112221111211222212122112211221112212211122211111111111111111111111", "positions_angstrom": [[7.933, 2.653, 9.849], [5.072, 6.774, 6.536], [5.007, 6.742, 10.118], [0.558, 4.88, 12.187], [8.994, 0.676, 14.362], [7.881, 7.636, 6.199], [1.552, 8.604, 6.542], [3.607, 0.537, 10.354], [4.981, 5.209, 9.532], [4.148, 9.952, 6.374], [9.439, 10.281, 10.942], [1.094, 6.404, 10.052], [2.979, 3.093, 6.444], [2.817, 2.498, 12.193], [3.766, 5.393, 8.266], [9.77, 1.144, 8.631], [4.413, 2.364, 6.675], [4.701, 10.404, 11.346], [8.202, 1.289, 9.035], [4.436, 3.957, 10.482], [1.189, 4.68, 8.025], [5.832, 3.13, 6.367], [1.111, 0.837, 13.819], [2.469, 7.542, 7.406], [9.342, 5.638, 5.478], [8.406, 7.718, 12.017], [3.161, 2.915, 13.787], [9.357, 4.074, 5.925], [6.7, 7.83, 8.391], [0.802, 9.751, 7.405], [4.844, 7.374, 13.774], [0.252, 5.694, 8.886], [4.373, 0.968, 5.827], [9.897, 6.681, 7.886], [2.63, 5.498, 5.943], [6.632, 4.85, 9.501], [3.447, 0.871, 8.828], [9.414, 5.031, 14.303], [0.246, 9.878, 10.014], [8.398, 4.394, 11.723], [8.91, 9.247, 12.048], [7.42, 2.819, 6.647], [1.883, 1.278, 8.645], [4.96, 7.113, 18.833], [0.444, 3.66, 5.837], [4.423, 2.023, 8.263], [1.805, 4.212, 6.569], [0.62, 0.262, 8.644], [5.628, 9.347, 10.499], [3.784, 10.035, 7.967], [9.432, 7.019, 6.346], [6.34, 7.835, 6.813], [5.295, 1.452, 11.848], [9.502, 4.858, 9.545], [6.17, 7.894, 9.942], [1.899, 7.325, 12.369], [8.34, 2.939, 5.239], [7.462, 1.465, 7.58], [3.953, 9.618, 12.496], [2.124, 3.866, 14.512], [4.326, 2.894, 11.702], [8.104, 4.252, 10.097], [0.782, 6.41, 11.658], [3.541, 6.37, 6.991], [8.438, 3.956, 7.323], [8.069, 0.024, 10.016], [2.795, 9.296, 5.669], [9.618, 4.364, 12.808], [5.598, 9.187, 6.249], [9.803, 1.088, 11.8], [0.24, 7.899, 5.802], [10.165, 1.252, 13.385], [7.668, 3.794, 21.52], [9.784, 6.934, 11.904], [2.844, 7.226, 19.377], [9.044, 3.256, 16.562], [7.668, 10.795, 21.521], [3.83, 2.04, 22.018], [2.753, 9.295, 14.936], [1.164, 7.289, 23.113], [7.712, 2.042, 23.478], [10.196, 7.291, 21.719], [10.195, 3.791, 21.721], [5.322, 1.94, 17.28], [2.459, 5.54, 23.489], [1.164, 3.789, 23.113], [6.211, 9.652, 14.583], [8.866, 10.634, 17.55], [3.676, 2.022, 19.953], [7.711, 5.541, 23.476], [6.419, 3.788, 23.107], [8.992, 9.266, 19.89], [9.082, 5.54, 22.005], [2.752, 3.689, 19.368], [4.958, 5.466, 17.511], [7.522, 10.709, 19.258], [0.018, 2.039, 23.534], [1.275, 2.402, 19.059], [10.067, 2.915, 13.51], [5.272, 2.038, 23.539], [7.238, 3.387, 13.841], [6.516, 2.042, 18.828], [1.165, 10.788, 23.114], [0.018, 5.54, 23.535], [2.418, 7.293, 21.532], [4.105, 3.534, 17.927], [0.356, 3.808, 15.428], [8.673, 5.531, 19.964], [7.756, 10.462, 15.712], [10.194, 10.789, 21.722], [3.532, 5.428, 20.008], [0.801, 10.46, 18.44], [4.942, 10.789, 21.726], [6.418, 7.288, 23.107], [2.459, 2.043, 23.49], [5.271, 9.038, 23.538], [10.09, 8.702, 18.301], [9.082, 2.04, 22.006], [8.976, 1.973, 19.643], [2.417, 3.794, 21.53], [7.669, 7.293, 21.52], [7.325, 6.904, 19.422], [3.538, 9.181, 19.803], [2.459, 9.042, 23.487], [3.831, 9.039, 22.016], [6.665, 1.758, 15.717], [4.927, 8.966, 17.913], [5.272, 5.539, 23.538], [7.711, 9.041, 23.475], [2.954, 8.263, 17.476], [2.542, 10.952, 19.335], [10.208, 1.71, 17.978], [0.017, 9.038, 23.535], [4.943, 3.789, 21.726], [8.13, 8.477, 15.635], [6.419, 10.788, 23.108], [9.082, 9.039, 22.005], [8.557, 7.401, 17.966], [3.79, 10.985, 17.717], [2.811, 5.752, 17.714], [4.943, 7.288, 21.724], [3.83, 5.539, 22.017], [2.417, 10.795, 21.531], [5.766, 3.963, 16.289], [3.178, 8.182, 13.596], [9.155, 6.777, 16.099], [6.487, 7.796, 14.806], [6.291, 10.408, 17.355], [7.372, 5.891, 15.648], [7.546, 7.276, 13.277], [5.436, 7.486, 16.465], [6.416, 9.019, 19.407], [0.429, 5.514, 16.46], [0.902, 2.079, 16.364], [7.664, 3.718, 19.54], [2.534, 6.688, 14.901], [1.776, 7.015, 16.497], [5.773, 2.004, 13.963], [3.798, 1.783, 14.777], [6.497, 5.143, 18.697], [2.201, 0.659, 15.372], [7.507, 7.461, 10.71], [7.525, 3.996, 15.476], [4.643, 3.578, 13.185], [0.233, 8.143, 16.384], [0.922, 7.433, 18.951]]}, "run_times": ["melt and quench of 2 cells with the learned potential PET-MAD, 64 runs (166 atoms): 3,460 to 5,289 s each on 4 vCPUs (AMD EPYC).", "r²SCAN relaxation, 128 runs (166 atoms): 103 to 1,461 s each on 16 vCPUs (AMD EPYC, Intel Xeon).", "HSE06 single point, 4 runs (166 atoms): 423 to 511 s each on 16 vCPUs (AMD EPYC)."]}